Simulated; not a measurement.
{"title": "Ligand's decomposition on a metal, on bare Al(111): first Me is adsorbed alone; and in this step it breaks at its C–H bond", "sort": "ligand's decomposition on a metal", "process": "Steps of this sort occur in chemical vapour and atomic layer deposition. These molecules and this surface are one of many combinations that were calculated for comparison, and need not be a working process.", "equation": "Me* → CH₂* + H*", "notation": "A star marks what is bound to the surface.", "surface": "bare Al(111), carrying the product of CH₄ → Me* + H", "molecules": ["CH₄, methane"], "series": [{"series": "on several surfaces: first Me is adsorbed alone; and in this step it breaks at its C–H bond", "what_changes": "the surface", "here": "bare Al(111)"}, {"series": "on bare Al(111): first L is adsorbed alone; and in this step it breaks at its C–H bond", "what_changes": "the ligand L", "here": "Me"}], "method": {"slab": "The slab was cut from the bulk crystal, with 4 atomic layers. The lowest 2 are held at the bulk's places. The cell has r²SCAN+rVV10's own lattice constants. For this record DFT relaxed all but the 32 held atoms of the slab's 68 (Al₆₄CH₃), in a periodic cell of 11.28 by 11.28 Å at 120° (1.10 nm²) that is 22.5 Å high.", "dft": "Plane-wave PAW DFT in our DFT code, with a cutoff of 510 eV (around which the plane waves fade out), a 3×3 mesh of k-points centred on Γ, Gaussian smearing of 0.2 eV and a dipole correction. Structures were converged on r²SCAN+rVV10's own forces, to 0.03 eV/Å unless a doubt says otherwise, by our optimiser, in which a learned potential only chooses the next point. Each energy is then a single point with a search for lower electronic states, magnetic ones included. The values in rev-vdW-DF2 and RPBE are such single points on r²SCAN+rVV10's structures, and not those methods' own minima or saddles. RPBE has no dispersion term, so can put a state that dispersion binds, as it does a large adsorbed molecule, far too high. The values on a finer k-mesh are single points on the same structures. VASP 6.6.1 repeated r²SCAN+rVV10's single points, with its own PAW datasets and a cutoff of 600 eV.", "search": "Paths were searched with the potential PET-MAD (PET-MAD-S 1.6, learned from r²SCAN without spin), with D3(BJ) added. From 9 choices of reacting atoms it relaxed 201 poses with the bonds half made, tried to climb from 15 of them to saddles, and drove the bonds from 20 other starts, and found 16 paths, repeats included. The choices were of these sorts: with the ligand's H brought to an Al atom bonded to several Al and one C; with the ligand's H brought to an Al atom bonded to several Al. A second learned potential made 125 further searches for saddles. 3 of the lowest paths were then tried in DFT. The record gives one that runs downhill from the gas if there is one, and otherwise the lowest, preferring those without side reactions. Each saddle has a negative curvature in DFT, and was followed down on both sides. A lower path, or another reaction altogether, may exist.", "zero_point_terms": "They are harmonic, from the vibrations of 6 atoms at and around the reacting bonds, with all the others held. Each is for r²SCAN+rVV10's own states, and needn't suit a method whose value is between others.", "warnings": "The optimiser's points go through the program's interface for dynamics, which can warn of a trajectory's energy whenever the search jumps to an unrelated structure. A real change of electronic state at a given structure shows against its single point, and is then listed as a doubt."}, "known_errors": ["This sort of step passed our check against measurements. Against 3 measured barriers to breaking a C–H bond of an alkyl or of formate, on Cu and Al, with zero-point terms added, r²SCAN+rVV10 was off by 0.17 eV on average (16% of their mean size), and too low in each. On the same structures the error was 0.20 eV (19%) in rev-vdW-DF2, 0.23 eV (22%) in RPBE. Of 2 differences over 0.3 eV between those cases, r²SCAN+rVV10 had the right sign in 2, and was off by 0.21 eV (30%) on average. One reference rests on a desorption peak with an assumed prefactor, and no other bond or metal was checked.", "In 97 random steps of this kind, searched with one potential, a second search with twice the tries found a path more than 0.1 eV lower, or one with no barrier, in 16, where barriers averaged 0.9 eV. Three slower ones hadn't ended, and neither search can find a mechanism that wasn't among its routes.", "On our structures, mostly of non-metals, VASP's single points repeated 133 of r²SCAN+rVV10's barriers to 0.008 eV on average (1% of their mean size), and 159 reaction energies to 0.012 eV (1%). A finer k-mesh moved such values by under 0.01 eV on average (under 1%), and by 0.17 eV at most.", "Energies are electronic ones, extrapolated to no smearing, with no zero-point, thermal or entropy terms and no spin–orbit coupling. They hold for this slab and coverage, and the slab's size wasn't varied for this case."], "reacting_bonds": {"site_and_mechanism": "with the ligand's H brought to an Al atom bonded to several Al", "bonds_to_break": ["C65–H68"], "pairs_that_the_search_drew_together": ["H68–Al56"], "bonds_free_to_break_or_stay": ["C65–Al51"]}, "outcome": "One saddle was found on the path.", "values": [{"quantity": "barrier", "definition": "The energy of the saddle less that of the surface before the step.", "eV": {"r²SCAN+rVV10": 1.87, "rev-vdW-DF2": 1.81, "RPBE": 1.98, "r²SCAN+rVV10 on a finer k-mesh": 1.87, "r²SCAN+rVV10 in VASP": 1.85}, "agreement": "The slab's 2 methods with dispersion span 0.06 eV, or 3% of r²SCAN+rVV10's value.", "zero_point_term_to_add_eV": {"r²SCAN+rVV10": -0.19}}, {"quantity": "reverse barrier", "definition": "The energy of the saddle less that of the path's end.", "eV": {"r²SCAN+rVV10": 0.99, "rev-vdW-DF2": 0.91, "RPBE": 0.86, "r²SCAN+rVV10 on a finer k-mesh": 0.98, "r²SCAN+rVV10 in VASP": 0.99}, "agreement": "The slab's 2 methods with dispersion span 0.08 eV, or 8% of r²SCAN+rVV10's value.", "zero_point_term_to_add_eV": {"r²SCAN+rVV10": -0.03}}, {"quantity": "reaction energy", "definition": "The energy of the path's end less that of the surface before the step. It's negative where the step releases energy. The product is the minimum in which this path ends, and may not be the lowest.", "eV": {"r²SCAN+rVV10": 0.87, "rev-vdW-DF2": 0.9, "RPBE": 1.12, "r²SCAN+rVV10 on a finer k-mesh": 0.9, "r²SCAN+rVV10 in VASP": 0.85}, "agreement": "The slab's 2 methods with dispersion agree on the sign, and span 0.03 eV, or 3% of r²SCAN+rVV10's value. RPBE, without dispersion, has the same sign as r²SCAN+rVV10.", "zero_point_term_to_add_eV": {"r²SCAN+rVV10": -0.16}}], "rate_constants": {"about": "log₁₀ of rates in s⁻¹ over one saddle at one site, by harmonic transition-state theory. Each takes its method's energies, and r²SCAN+rVV10's quantum vibrations of the atoms that the zero-point terms cover, with those under 50 cm⁻¹ raised to that. The spread is that of the methods with dispersion. It isn't the whole error, since tunnelling, other paths, anharmonic motion and the other atoms' entropy are left out. None is given where a barrier is too low for the theory, or from a molecule that the method binds by under 3kT. They haven't been checked against measurements, and aren't rates of growth or etching.", "tables": [{"of": "From the surface before the step over the saddle.", "rates": [{"celsius": 100, "log10_per_second": {"r²SCAN+rVV10": -10.6, "rev-vdW-DF2": -9.9, "RPBE": -12.1}, "spread_in_decades": 0.7}, {"celsius": 200, "log10_per_second": {"r²SCAN+rVV10": -5.8, "rev-vdW-DF2": -5.2, "RPBE": -7.0}, "spread_in_decades": 0.6}, {"celsius": 300, "log10_per_second": {"r²SCAN+rVV10": -2.7, "rev-vdW-DF2": -2.2, "RPBE": -3.6}, "spread_in_decades": 0.5}, {"celsius": 400, "log10_per_second": {"r²SCAN+rVV10": -0.4, "rev-vdW-DF2": 0.0, "RPBE": -1.3}, "spread_in_decades": 0.4}]}, {"of": "Backwards from the path's end over the saddle.", "rates": [{"celsius": 100, "log10_per_second": {"r²SCAN+rVV10": -0.3, "rev-vdW-DF2": 0.8, "RPBE": 1.5}, "spread_in_decades": 1.1}, {"celsius": 200, "log10_per_second": {"r²SCAN+rVV10": 2.6, "rev-vdW-DF2": 3.4, "RPBE": 4.0}, "spread_in_decades": 0.8}, {"celsius": 300, "log10_per_second": {"r²SCAN+rVV10": 4.4, "rev-vdW-DF2": 5.1, "RPBE": 5.6}, "spread_in_decades": 0.7}, {"celsius": 400, "log10_per_second": {"r²SCAN+rVV10": 5.7, "rev-vdW-DF2": 6.3, "RPBE": 6.7}, "spread_in_decades": 0.6}]}]}, "notes": ["A separate search over sites and conformers found no product of this equation alone that lies more than 0.05 eV below this path's."], "states": {"about": "All of these are r²SCAN+rVV10's, unless a key names another method. An atom's number is its place in the cell, and a bonded neighbour is any atom within about 1.3 times the sum of the covalent radii, which at a saddle can be a mere contact. Energies count from the surface before the step, with any arriving gas far away. An imaginary wavenumber is from DFT's curvature along a direction that the optimiser's model gave, so its size is a lower limit. Stiff vibrations are the harmonic ones above 1300 cm⁻¹, of the atoms around the reacting bonds alone. Bader's charges are left out where their basins were doubtful, and on a slab with covalent bonds between like atoms, where their signs can mislead. Löwdin's are on another scale, and are too positive by the electrons that their orbitals miss, as their mean shows. The dipole is the whole cell's, and is positive where its positive end is on top.", "in_order": [{"state": "the surface before the step", "is": "a minimum", "energy_eV": 0.0, "lengths_Å": {"C65–H68": 1.09, "H68–Al56": 3.54, "C65–Al51": 2.01}, "stiff_vibrations_per_cm": [1431, 1432, 3004, 3083, 3088], "bonded_neighbours_Å": {"Al51": "C65 2.01, Al50 2.88, Al56 2.88, Al55 2.88, Al62 2.88, Al52 2.88, Al63 2.88", "Al56": "9 Al at 2.80 to 2.88", "C65": "H68 1.09, H66 1.09, H67 1.09, Al51 2.01", "H68": "C65 1.09"}, "loewdin_charges_e": {"Al51": 0.3, "Al56": 0.04, "C65": -0.78, "H68": 0.2, "mean of all atoms": 0.05}, "work_function_eV": 4.21, "dipole_e_Å": -0.05}, {"state": "the path's start", "is": "a minimum", "energy_eV": 0.0, "lengths_Å": {"C65–H68": 1.09, "H68–Al56": 3.58, "C65–Al51": 2.0}}, {"state": "the saddle", "is": "a saddle", "energy_eV": 1.87, "lengths_Å": {"C65–H68": 1.69, "H68–Al56": 1.79, "C65–Al51": 2.08}, "imaginary_wavenumber_per_cm": 1297, "stiff_vibrations_per_cm": [1352, 2993, 3059], "bonded_neighbours_Å": {"Al51": "C65 2.08, 9 Al at 2.80 to 3.01", "Al56": "H68 1.79, C65 2.08, 9 Al at 2.76 to 3.08", "C65": "H67 1.09, H66 1.10, Al51 2.08, Al56 2.08", "H68": "Al56 1.79"}, "loewdin_charges_e": {"Al51": 0.28, "Al56": 0.28, "C65": -0.79, "H68": 0.07, "mean of all atoms": 0.05}, "work_function_eV": 4.0, "dipole_e_Å": 0.09, "other_bonds_since_the_reactants": "Al56–C65 formed"}, {"state": "the path's end", "is": "a minimum", "energy_eV": 0.87, "lengths_Å": {"C65–H68": 3.06, "H68–Al56": 1.91, "C65–Al51": 2.0}, "stiff_vibrations_per_cm": [1349, 2968, 3026], "bonded_neighbours_Å": {"Al51": "C65 2.00, 9 Al at 2.74 to 3.02", "Al56": "H68 1.91, C65 1.99, 9 Al at 2.78 to 3.03", "C65": "H67 1.10, H66 1.10, Al56 1.99, Al51 2.00", "H68": "Al57 1.88, Al53 1.88, Al56 1.91"}, "loewdin_charges_e": {"Al51": 0.31, "Al56": 0.39, "C65": -0.9, "H68": -0.12, "mean of all atoms": 0.05}, "work_function_eV": 4.07, "dipole_e_Å": 0.05, "other_bonds_since_the_reactants": "Al53–H68, Al56–C65 and Al57–H68 formed"}]}, "structures": {"about": "Positions in Å of the reacting groups and the atoms that hold them, with the vacuum along +z. The slab is periodic in its plane, so two bonded atoms may be printed a cell apart. The minima and saddles are r²SCAN+rVV10's.", "the path's start": "Al34 2.82 0.03 10.61; Al35 1.44 2.43 10.61; Al39 4.20 2.43 10.61; Al50 4.24 -0.81 12.87; Al51 2.82 1.63 13.40; Al52 1.41 4.08 12.86; Al53 2.82 6.52 12.89; Al55 5.65 1.62 12.86; Al56 4.23 4.08 12.87; Al57 5.64 6.52 12.89; Al62 1.40 -0.82 12.86; Al63 0.00 1.62 12.87; C65 2.82 1.64 15.41; H66 2.73 0.62 15.80; H67 1.99 2.23 15.80; H68 3.75 2.07 15.80", "the saddle": "Al34 2.83 0.02 10.60; Al35 1.44 2.44 10.61; Al39 4.22 2.44 10.65; Al50 4.24 -0.78 12.91; Al51 2.87 1.67 13.12; Al52 1.20 4.15 12.74; Al53 2.83 6.45 13.02; Al55 5.73 1.58 12.83; Al56 4.27 4.09 12.94; Al57 5.68 6.53 12.89; Al62 1.44 -0.77 12.93; Al63 0.02 1.64 12.90; C65 3.28 3.16 14.51; H66 4.07 2.94 15.24; H67 2.37 3.39 15.06; H68 3.33 4.83 14.26", "the path's end": "Al34 2.82 0.02 10.59; Al35 1.44 2.44 10.62; Al39 4.23 2.44 10.64; Al50 4.24 -0.79 12.88; Al51 2.79 1.57 13.06; Al52 1.26 4.17 12.79; Al53 2.74 6.54 12.88; Al55 5.74 1.57 12.79; Al56 4.27 4.06 13.06; Al57 5.70 6.54 12.91; Al62 1.41 -0.80 12.92; Al63 -0.01 1.63 12.88; C65 3.30 2.96 14.41; H66 4.02 2.54 15.12; H67 2.49 3.43 14.99; H68 4.21 5.82 13.80"}, "run_times": ["search for the lowest product with the learned potential PET-MAD and D3(BJ), 2 runs (68 to 69 atoms): 90 to 444 s each on 16 vCPUs (AMD EPYC).", "first guesses at the step's saddles with the learned potential PET-MAD and D3(BJ), 2 runs (68 to 69 atoms): 188 to 225 s each on 16 vCPUs (AMD EPYC).", "relaxations with a learned potential, and not DFT, 2 runs (68 atoms): 8 to 24 s each on one shared H100.", "checks of the proposed structures with the learned potential PET-MAD and D3(BJ), 3 runs (68 to 69 atoms): 20 to 49 s each on 8 vCPUs (AMD EPYC).", "r²SCAN+rVV10 relaxation in our DFT code, with the learned potential PET-MAD choosing the steps, 9 runs (64 to 68 atoms): 23 to 172 s each on 16 vCPUs (AMD EPYC, Intel Xeon).", "r²SCAN+rVV10 single point in our DFT code, with a search for lower electronic states, 13 runs (64 to 68 atoms): 84 to 424 s each on 16 vCPUs (AMD EPYC, Intel Xeon).", "r²SCAN+rVV10 relaxation of a molecule in our DFT code, with the learned potential PET-MAD choosing the steps (5 atoms): 12 s on 8 vCPUs (AMD EPYC).", "r²SCAN+rVV10 single point of a molecule in our DFT code, with a search for lower electronic states (5 atoms): 13 s on 8 vCPUs (AMD EPYC).", "search for the step's paths with the learned potential PET-MAD and D3(BJ) (68 atoms): 1,062 s on 16 vCPUs (AMD EPYC).", "searches for saddles and their ends with a learned potential, and not DFT, 3 runs (68 atoms): 2 to 90 s each on one shared H100.", "r²SCAN+rVV10 search for saddles and their ends in our DFT code, with the learned potential PET-MAD choosing the steps (68 atoms): 1,084 s on 16 vCPUs (Intel Xeon).", "rev-vdW-DF2 single point in our DFT code, with a search for lower electronic states (68 atoms): 60 s on 16 vCPUs (AMD EPYC).", "RPBE single point in our DFT code, with a search for lower electronic states (68 atoms): 106 s on 16 vCPUs (AMD EPYC).", "rev-vdW-DF2 single points on 2 structures in our DFT code, with a search for lower electronic states (68 atoms): 453 s on 16 vCPUs (Intel Xeon).", "RPBE single points on 2 structures in our DFT code, with a search for lower electronic states (68 atoms): 95 s on 16 vCPUs (AMD EPYC).", "r²SCAN+rVV10 single points on 2 structures in our DFT code, with a search for lower electronic states (68 atoms): 692 s on 16 vCPUs (Intel Xeon 6975P-C).", "r²SCAN+rVV10 force constants by finite differences in our DFT code, 3 runs (68 atoms): 217 to 668 s each on 16 vCPUs (AMD EPYC, Intel Xeon)."]}